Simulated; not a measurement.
{"series": "Guests making the same hops into vacancies of amorphous Cu₅₀Zr₅₀: hop 3, between sites of Cu", "what_changes": "the guest", "about": "These values are gathered from the members' own records, and the series may have further members that aren't given here. A pair of members is compared in the methods that have both. The methods disagree on it if two put it in opposite orders, each by more than any stated margin, and it's otherwise too close to tell if one is within that margin. Signs are counted likewise. A percentage is null where the mean size is within the margin. Agreement between methods doesn't show that they're right.", "quantities": [{"quantity": "the energy of putting the guest on that site, against both elements, in eV", "methods_and_checks": ["Plane-wave PAW DFT, on paths that a learned potential proposed, in cells of 100 to 120 atoms that learned potentials quenched. The other methods are single points on them, and PBEsol's and RPBE's are scaled to their own volumes. This missed its check. In 14 cases in glasses of metals alone, changes between guests in the main method's mean activation over the host's own atom were set against those in measured activation energies of diffusion (Hahn et al., 1987; Dörner and Mehrer, 1991; Sharma et al., 1994; Faupel et al., 2003). They were off by a mean of 0.28 eV, or 99% of their measured size, and 3 of the 6 over 0.3 eV had the right sign. No barrier, binding, substitution energy or vacancy's energy was checked by itself. Sites differ, and one guest's barriers in one host scatter by a median 60% of their mean."], "members": [{"member": "Li", "r²SCAN": 1.18, "PBEsol": 1.16, "RPBE": 1.08}, {"member": "B", "r²SCAN": -0.09}, {"member": "Na", "r²SCAN": 2.83, "PBEsol": 2.75, "RPBE": 2.68}, {"member": "Mg", "r²SCAN": 0.97, "PBEsol": 0.83, "RPBE": 0.77}, {"member": "Al", "r²SCAN": -0.65, "PBEsol": -0.54, "RPBE": -0.63}, {"member": "Si", "r²SCAN": -1.67, "PBEsol": -1.71, "RPBE": -1.55}, {"member": "P", "r²SCAN": -2.68, "PBEsol": -2.67, "RPBE": -2.35}, {"member": "K", "r²SCAN": 4.47, "PBEsol": 4.44, "RPBE": 4.53}, {"member": "Ti", "r²SCAN": 0.5, "PBEsol": 0.33, "RPBE": 0.33}, {"member": "V", "r²SCAN": 0.53, "PBEsol": 0.59, "RPBE": 0.5}, {"member": "Cr"}, {"member": "Mn"}, {"member": "Fe"}, {"member": "Co"}, {"member": "Ni"}, {"member": "Zn", "r²SCAN": -0.23, "PBEsol": -0.18, "RPBE": -0.15}, {"member": "Ga", "r²SCAN": -1.04, "PBEsol": -0.97, "RPBE": -0.87}, {"member": "Ge", "r²SCAN": -1.59, "PBEsol": -1.59, "RPBE": -1.4}, {"member": "Y", "r²SCAN": 1.84, "PBEsol": 1.62, "RPBE": 1.64}, {"member": "Zr", "r²SCAN": 0.86, "PBEsol": 0.75, "RPBE": 0.7}, {"member": "Nb", "r²SCAN": 0.71, "PBEsol": 0.68, "RPBE": 0.57}, {"member": "Mo", "r²SCAN": 0.45, "PBEsol": 0.44, "RPBE": 0.34}, {"member": "Ru", "r²SCAN": -0.9, "PBEsol": -0.72, "RPBE": -0.84}, {"member": "Rh", "r²SCAN": -1.46, "PBEsol": -1.31, "RPBE": -1.36}, {"member": "Pd", "r²SCAN": -1.1, "PBEsol": -1.1, "RPBE": -1.06}, {"member": "Ag", "r²SCAN": 0.36, "PBEsol": 0.26, "RPBE": 0.35}, {"member": "In", "r²SCAN": -0.22, "PBEsol": -0.29, "RPBE": -0.08}, {"member": "Sn", "r²SCAN": -0.96, "PBEsol": -0.86, "RPBE": -0.78}, {"member": "Sb", "r²SCAN": -1.41, "PBEsol": -1.32, "RPBE": -1.18}, {"member": "La", "r²SCAN": 2.0, "PBEsol": 1.83, "RPBE": 1.98}, {"member": "Hf", "r²SCAN": 0.82, "PBEsol": 0.63, "RPBE": 0.63}, {"member": "Ta", "r²SCAN": 0.73, "PBEsol": 0.57, "RPBE": 0.51}, {"member": "W", "r²SCAN": 0.72, "PBEsol": 0.68, "RPBE": 0.57}, {"member": "Re", "r²SCAN": -0.26, "PBEsol": -0.11, "RPBE": -0.24}, {"member": "Ir", "r²SCAN": -1.94, "PBEsol": -1.67, "RPBE": -1.76}, {"member": "Pt", "r²SCAN": -2.23, "PBEsol": -2.02, "RPBE": -2.03}, {"member": "Au", "r²SCAN": -1.05, "PBEsol": -1.0, "RPBE": -0.92}]}, {"quantity": "the guest's binding to the vacancy, positive where they attract, in eV", "methods_and_checks": ["Plane-wave PAW DFT, on paths that a learned potential proposed, in cells of 100 to 120 atoms that learned potentials quenched. The other methods are single points on them, and PBEsol's and RPBE's are scaled to their own volumes. This missed its check. In 14 cases in glasses of metals alone, changes between guests in the main method's mean activation over the host's own atom were set against those in measured activation energies of diffusion (Hahn et al., 1987; Dörner and Mehrer, 1991; Sharma et al., 1994; Faupel et al., 2003). They were off by a mean of 0.28 eV, or 99% of their measured size, and 3 of the 6 over 0.3 eV had the right sign. No barrier, binding, substitution energy or vacancy's energy was checked by itself. Sites differ, and one guest's barriers in one host scatter by a median 60% of their mean."], "members": [{"member": "Li", "note": "The vacancy didn't stay open beside this guest."}, {"member": "B", "note": "Beside the vacancy the guest led to an arrangement that is lower for the host's own atom too, and that gain would count as binding."}, {"member": "Na", "note": "The vacancy didn't stay open beside this guest."}, {"member": "Mg", "note": "The vacancy didn't stay open beside this guest."}, {"member": "Al", "note": "The vacancy didn't stay open beside this guest."}, {"member": "Si", "note": "The vacancy didn't stay open beside this guest."}, {"member": "P", "note": "The vacancy didn't stay open beside this guest."}, {"member": "K", "note": "The vacancy didn't stay open beside this guest."}, {"member": "Ti", "note": "The vacancy didn't stay open beside this guest."}, {"member": "V", "note": "The vacancy didn't stay open beside this guest."}, {"member": "Cr"}, {"member": "Mn"}, {"member": "Fe"}, {"member": "Co"}, {"member": "Ni"}, {"member": "Zn", "note": "The vacancy didn't stay open beside this guest."}, {"member": "Ga", "note": "The vacancy didn't stay open beside this guest."}, {"member": "Ge", "note": "The vacancy didn't stay open beside this guest."}, {"member": "Y", "note": "The vacancy didn't stay open beside this guest."}, {"member": "Zr", "note": "The vacancy didn't stay open beside this guest."}, {"member": "Nb", "note": "The vacancy didn't stay open beside this guest."}, {"member": "Mo", "note": "The vacancy didn't stay open beside this guest."}, {"member": "Ru", "note": "Beside the vacancy the guest led to an arrangement that is lower for the host's own atom too, and that gain would count as binding."}, {"member": "Rh", "PBEsol": 0.04}, {"member": "Pd", "r²SCAN": -0.03}, {"member": "Ag"}, {"member": "In", "note": "The vacancy didn't stay open beside this guest."}, {"member": "Sn", "note": "The vacancy didn't stay open beside this guest."}, {"member": "Sb", "r²SCAN": 0.12, "PBEsol": 0.14, "RPBE": 0.11}, {"member": "La", "note": "Beside the vacancy the guest led to an arrangement that is lower for the host's own atom too, and that gain would count as binding."}, {"member": "Hf", "note": "The vacancy didn't stay open beside this guest."}, {"member": "Ta", "note": "The vacancy didn't stay open beside this guest."}, {"member": "W", "note": "The vacancy didn't stay open beside this guest."}, {"member": "Re", "note": "The vacancy didn't stay open beside this guest."}, {"member": "Ir", "r²SCAN": 0.16, "PBEsol": 0.09, "RPBE": 0.12}, {"member": "Pt", "PBEsol": 0.03, "RPBE": 0.05}, {"member": "Au"}]}, {"quantity": "the hop's barrier, in eV", "methods_and_checks": ["Plane-wave PAW DFT, on paths that a learned potential proposed, in cells of 100 to 120 atoms that learned potentials quenched. The other methods are single points on them, and PBEsol's and RPBE's are scaled to their own volumes. This missed its check. In 14 cases in glasses of metals alone, changes between guests in the main method's mean activation over the host's own atom were set against those in measured activation energies of diffusion (Hahn et al., 1987; Dörner and Mehrer, 1991; Sharma et al., 1994; Faupel et al., 2003). They were off by a mean of 0.28 eV, or 99% of their measured size, and 3 of the 6 over 0.3 eV had the right sign. No barrier, binding, substitution energy or vacancy's energy was checked by itself. Sites differ, and one guest's barriers in one host scatter by a median 60% of their mean."], "members": [{"member": "Li", "note": "Beside this guest, a host atom (Zr) moved into the vacancy, so the guest doesn't make this hop."}, {"member": "B", "r²SCAN": 1.75, "PBEsol": 2.2}, {"member": "Na", "note": "Beside this guest, a host atom (Zr) moved into the vacancy, so the guest doesn't make this hop."}, {"member": "Mg", "note": "Beside this guest, a host atom (Zr) moved into the vacancy, so the guest doesn't make this hop."}, {"member": "Al", "note": "Beside this guest, a host atom (Zr) moved into the vacancy, so the guest doesn't make this hop."}, {"member": "Si", "note": "Beside this guest, a host atom (Zr) moved into the vacancy, so the guest doesn't make this hop."}, {"member": "P", "note": "Beside this guest, a host atom (Zr) moved into the vacancy, so the guest doesn't make this hop."}, {"member": "K", "note": "Beside this guest, a host atom (Zr) moved into the vacancy, so the guest doesn't make this hop."}, {"member": "Ti", "note": "Beside this guest, a host atom (Zr) moved into the vacancy, so the guest doesn't make this hop."}, {"member": "V", "note": "Beside this guest, a host atom (Zr) moved into the vacancy, so the guest doesn't make this hop."}, {"member": "Cr"}, {"member": "Mn"}, {"member": "Fe"}, {"member": "Co"}, {"member": "Ni"}, {"member": "Cu", "PBEsol": 1.83, "RPBE": 1.68}, {"member": "Zn", "note": "Beside this guest, a host atom (Zr) moved into the vacancy, so the guest doesn't make this hop."}, {"member": "Ga", "note": "Beside this guest, a host atom (Zr) moved into the vacancy, so the guest doesn't make this hop."}, {"member": "Ge", "note": "Beside this guest, a host atom (Zr) moved into the vacancy, so the guest doesn't make this hop."}, {"member": "Y", "note": "Beside this guest, a host atom (Zr) moved into the vacancy, so the guest doesn't make this hop."}, {"member": "Zr", "note": "Beside this guest, a host atom (Zr) moved into the vacancy, so the guest doesn't make this hop."}, {"member": "Nb", "note": "Beside this guest, a host atom (Zr) moved into the vacancy, so the guest doesn't make this hop."}, {"member": "Mo", "note": "Beside this guest, a host atom (Zr) moved into the vacancy, so the guest doesn't make this hop."}, {"member": "Ru", "r²SCAN": 1.85, "PBEsol": 1.7, "RPBE": 1.66}, {"member": "Rh", "r²SCAN": 1.9, "PBEsol": 1.88, "RPBE": 1.8}, {"member": "Pd", "r²SCAN": 1.75, "PBEsol": 1.76, "RPBE": 1.63}, {"member": "Ag", "r²SCAN": 1.59, "PBEsol": 1.54, "RPBE": 1.39}, {"member": "In", "note": "Beside this guest, a host atom (Zr) moved into the vacancy, so the guest doesn't make this hop."}, {"member": "Sn", "note": "Beside this guest, a host atom (Zr) moved into the vacancy, so the guest doesn't make this hop."}, {"member": "Sb", "r²SCAN": 2.03, "PBEsol": 1.92, "RPBE": 1.79}, {"member": "La", "note": "Its record lists a doubt.", "PBEsol": 0.12, "RPBE": 0.11}, {"member": "Hf", "note": "Beside this guest, a host atom (Zr) moved into the vacancy, so the guest doesn't make this hop."}, {"member": "Ta", "note": "Beside this guest, a host atom (Zr) moved into the vacancy, so the guest doesn't make this hop."}, {"member": "W", "note": "Beside this guest, a host atom (Zr) moved into the vacancy, so the guest doesn't make this hop."}, {"member": "Re", "note": "Beside this guest, a host atom (Zr) moved into the vacancy, so the guest doesn't make this hop."}, {"member": "Ir", "r²SCAN": 2.32, "PBEsol": 2.21, "RPBE": 2.13}, {"member": "Pt", "r²SCAN": 2.13, "PBEsol": 2.08, "RPBE": 1.94}, {"member": "Au", "r²SCAN": 1.95, "RPBE": 1.7}]}, {"quantity": "the energy of forming the vacancy beside the guest and making the hop, over that for the host's own atom, in eV", "methods_and_checks": ["Plane-wave PAW DFT, on paths that a learned potential proposed, in cells of 100 to 120 atoms that learned potentials quenched. The other methods are single points on them, and PBEsol's and RPBE's are scaled to their own volumes. This missed its check. In 14 cases in glasses of metals alone, changes between guests in the main method's mean activation over the host's own atom were set against those in measured activation energies of diffusion (Hahn et al., 1987; Dörner and Mehrer, 1991; Sharma et al., 1994; Faupel et al., 2003). They were off by a mean of 0.28 eV, or 99% of their measured size, and 3 of the 6 over 0.3 eV had the right sign. No barrier, binding, substitution energy or vacancy's energy was checked by itself. Sites differ, and one guest's barriers in one host scatter by a median 60% of their mean."], "members": [{"member": "Li", "note": "Beside this guest, a host atom (Zr) moved into the vacancy, so the guest doesn't make this hop."}, {"member": "B", "note": "Beside the vacancy the guest led to an arrangement that is lower for the host's own atom too, and that gain would count as binding."}, {"member": "Na", "note": "Beside this guest, a host atom (Zr) moved into the vacancy, so the guest doesn't make this hop."}, {"member": "Mg", "note": "Beside this guest, a host atom (Zr) moved into the vacancy, so the guest doesn't make this hop."}, {"member": "Al", "note": "Beside this guest, a host atom (Zr) moved into the vacancy, so the guest doesn't make this hop."}, {"member": "Si", "note": "Beside this guest, a host atom (Zr) moved into the vacancy, so the guest doesn't make this hop."}, {"member": "P", "note": "Beside this guest, a host atom (Zr) moved into the vacancy, so the guest doesn't make this hop."}, {"member": "K", "note": "Beside this guest, a host atom (Zr) moved into the vacancy, so the guest doesn't make this hop."}, {"member": "Ti", "note": "Beside this guest, a host atom (Zr) moved into the vacancy, so the guest doesn't make this hop."}, {"member": "V", "note": "Beside this guest, a host atom (Zr) moved into the vacancy, so the guest doesn't make this hop."}, {"member": "Cr"}, {"member": "Mn"}, {"member": "Fe"}, {"member": "Co"}, {"member": "Ni"}, {"member": "Zn", "note": "Beside this guest, a host atom (Zr) moved into the vacancy, so the guest doesn't make this hop."}, {"member": "Ga", "note": "Beside this guest, a host atom (Zr) moved into the vacancy, so the guest doesn't make this hop."}, {"member": "Ge", "note": "Beside this guest, a host atom (Zr) moved into the vacancy, so the guest doesn't make this hop."}, {"member": "Y", "note": "Beside this guest, a host atom (Zr) moved into the vacancy, so the guest doesn't make this hop."}, {"member": "Zr", "note": "Beside this guest, a host atom (Zr) moved into the vacancy, so the guest doesn't make this hop."}, {"member": "Nb", "note": "Beside this guest, a host atom (Zr) moved into the vacancy, so the guest doesn't make this hop."}, {"member": "Mo", "note": "Beside this guest, a host atom (Zr) moved into the vacancy, so the guest doesn't make this hop."}, {"member": "Ru", "note": "Beside the vacancy the guest led to an arrangement that is lower for the host's own atom too, and that gain would count as binding."}, {"member": "Rh"}, {"member": "Pd", "PBEsol": -0.05, "RPBE": -0.04}, {"member": "Ag", "PBEsol": -0.22, "RPBE": -0.23}, {"member": "In", "note": "Beside this guest, a host atom (Zr) moved into the vacancy, so the guest doesn't make this hop."}, {"member": "Sn", "note": "Beside this guest, a host atom (Zr) moved into the vacancy, so the guest doesn't make this hop."}, {"member": "Sb", "RPBE": 0.0}, {"member": "La", "note": "Beside the vacancy the guest led to an arrangement that is lower for the host's own atom too, and that gain would count as binding."}, {"member": "Hf", "note": "Beside this guest, a host atom (Zr) moved into the vacancy, so the guest doesn't make this hop."}, {"member": "Ta", "note": "Beside this guest, a host atom (Zr) moved into the vacancy, so the guest doesn't make this hop."}, {"member": "W", "note": "Beside this guest, a host atom (Zr) moved into the vacancy, so the guest doesn't make this hop."}, {"member": "Re", "note": "Beside this guest, a host atom (Zr) moved into the vacancy, so the guest doesn't make this hop."}, {"member": "Ir", "PBEsol": 0.29, "RPBE": 0.33}, {"member": "Pt", "RPBE": 0.22}, {"member": "Au", "PBEsol": 0.05, "RPBE": 0.03}]}]}